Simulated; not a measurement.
{"material": "amorphous Si₅₀Al₂₅P₂₅ oxide", "nominal_atomic_percent": {"Al": 8.33, "O": 66.67, "P": 8.33, "Si": 16.67}, "how_its_cells_were_made": "The learned potential PET-MAD-S 1.6 cooled 6 melts of about 96 atoms (starting temperature 4000 to 4500 K) at 87 to 98 K/ps, with its pressure corrected to DFT's, to 45% of their starting temperature, and then to 300 K in a few ps. VASP, in r²SCAN+rVV10 without spin, then relaxed each glass's atoms and volume at 0 K. Springs kept the hot anions from pairing. So fast a quench leaves more disorder than a real glass has, and the composition may really crystallise or unmix.", "cell": "Number 1 of 6. One cell's values scatter about the glass's.", "atoms_in_the_cell": {"Al": 8, "O": 66, "P": 8, "Si": 17}, "structure": {"method": "A learned potential's quench, last relaxed in r²SCAN+rVV10 by our DFT code.", "cubic_cell_side_angstrom": 11.343, "positions_angstrom": {"Al": [[11.02, 1.91, 1.6], [0.13, 7.18, 5.5], [6.29, 0.71, 5.86], [2.0, 2.85, 6.66], [2.82, 4.52, 1.96], [10.46, 8.71, 8.24], [8.44, 4.7, 2.65], [4.36, 3.06, 10.91]], "O": [[1.79, 7.77, 0.66], [7.98, 4.2, 4.25], [10.49, 7.72, 9.61], [7.68, 10.5, 3.33], [6.62, 8.39, 1.45], [10.59, 8.11, 0.92], [2.9, 1.79, 7.63], [5.54, 6.62, 8.78], [7.97, 0.04, 5.65], [0.32, 2.52, 3.12], [10.61, 1.66, 5.25], [10.03, 7.75, 6.75], [2.68, 4.38, 6.27], [3.16, 2.04, 10.29], [0.62, 0.2, 3.67], [1.75, 1.93, 5.13], [5.14, 11.0, 6.52], [3.26, 6.56, 4.83], [6.58, 2.1, 6.78], [8.16, 8.97, 5.2], [0.64, 0.93, 0.6], [1.41, 7.81, 6.56], [11.11, 8.35, 4.31], [5.79, 5.7, 4.62], [3.48, 6.22, 1.73], [10.57, 5.68, 11.26], [5.29, 9.15, 8.35], [3.7, 6.95, 10.67], [9.44, 1.25, 1.94], [5.36, 10.42, 2.47], [6.86, 0.89, 1.72], [9.21, 10.0, 8.38], [0.83, 9.56, 2.45], [7.87, 0.63, 9.09], [2.96, 9.65, 7.16], [8.28, 1.94, 11.05], [6.07, 6.25, 0.04], [0.71, 9.88, 11.06], [7.0, 4.68, 6.74], [3.91, 3.5, 1.15], [5.21, 7.61, 6.27], [7.69, 6.16, 2.16], [4.02, 8.59, 1.26], [9.95, 10.5, 4.32], [0.36, 2.94, 7.3], [8.41, 7.28, 11.16], [10.72, 3.33, 0.58], [3.93, 11.22, 8.99], [5.99, 0.88, 4.09], [7.49, 7.86, 7.52], [5.89, 1.93, 10.31], [1.28, 10.05, 5.39], [4.69, 4.49, 9.98], [8.25, 6.47, 5.34], [10.17, 5.01, 2.32], [1.17, 4.91, 1.29], [2.6, 4.35, 3.63], [1.36, 0.46, 9.36], [7.63, 3.14, 8.93], [0.73, 5.67, 5.03], [9.97, 0.93, 7.71], [0.49, 9.71, 7.76], [5.09, 8.09, 3.69], [7.77, 3.41, 1.71], [10.2, 0.19, 10.09], [9.08, 3.15, 6.79]], "P": [[1.55, 9.31, 6.72], [6.43, 0.06, 2.92], [8.51, 10.36, 4.69], [7.31, 1.96, 9.87], [3.25, 7.32, 0.76], [9.36, 0.09, 8.82], [11.03, 4.74, 1.08], [0.54, 1.59, 4.31]], "Si": [[0.25, 9.88, 3.99], [5.86, 7.79, 7.73], [8.14, 1.94, 1.36], [0.49, 0.08, 10.64], [10.01, 7.21, 11.04], [2.85, 1.11, 9.07], [0.63, 8.91, 1.01], [4.79, 6.95, 4.85], [2.29, 5.2, 4.94], [10.4, 2.25, 6.77], [8.46, 7.74, 6.25], [7.54, 3.26, 7.25], [7.23, 6.97, 0.89], [7.22, 5.21, 5.2], [4.37, 10.33, 7.74], [5.31, 8.77, 2.26], [5.03, 6.01, 10.18]]}}, "density": {"method": "The volume that VASP's r²SCAN+rVV10 gave after the learned potential's quench.", "known_error": "It was 4% from the measured density (root mean square) in 45 oxide glasses and dense films.", "g_per_cm3": 2.27}, "thermal_conductivity": {"method": "Calculated by the harmonic theory of Allen and Feldman, in r²SCAN+rVV10 without spin, by our plane-wave PAW DFT code. That relaxed the cell's atoms again at its volume, to 0.003 eV/Å, and found its force constants by perturbation theory, at 500 eV and Γ. They were interpolated to 4×4×4 wavevectors, with the long-ranged forces of the Born charges. A mode's diffusivity sums its couplings to the others by the heat flux, and we gave that sum's delta function a Gaussian's standard deviation of 1.5 meV, which is four spacings of the lower half of the modes. The modes have Bose–Einstein statistics, and the structure is frozen at every temperature. Anharmonicity, the long free paths of sound waves, any electrons' heat and a film's interfaces are left out.", "known_error": "It usually reads low, and it failed its check on films. For about 55 bulk oxide glasses at room temperature, it gave a median 0.8 of the measured value, and 0.65 to 1.1 for eight in ten. About a quarter of those were measured as diffusivities, which we multiplied by our own heat capacities. For 19 oxide and nitride films the median was 0.8 too, but that range was 0.5 to 1.6, and it predicted the changes between one laboratory's films no better than assuming none. In–Zn and In–Ga–Zn oxides read 0.45 to 0.75, and no oxide of Hf or Zr could be checked. Other temperatures are nearly unchecked, and the cold values can be much lower still, as Si₃N₄'s was at 100 K.", "at_300_k_w_per_m_k": 0.86, "along_x_y_and_z_at_300_k_w_per_m_k": [0.846, 0.834, 0.901], "by_temperature_w_per_m_k": {"100 K": 0.449, "150 K": 0.609, "200 K": 0.72, "250 K": 0.8, "300 K": 0.86, "400 K": 0.945, "500 K": 1.0, "600 K": 1.04}}, "dielectric_response": {"method": "Perturbation theory in r²SCAN+rVV10 by our DFT code, on a shifted 2×2×2 mesh, with the ions' part from the harmonic modes at Γ. One soft mode can dominate that part in a cell.", "known_error": "These weren't themselves checked against measurements. In 356 oxide cells both constants were a median 2% above those of a method in VASP, whose static constant erred by about 25% against measured oxides. That one was 1.6 to 1.8 times too high for five of nine films with much La or Zr, and only 0.4 to 0.6 of the four highest measured constants, those of Nb₂O₅, SrTa₂O₆, LaLuO₃ and a bismuth borate.", "electronic_dielectric_constant": 2.18, "static_dielectric_constant": 4.05, "mean_born_charges_e": {"Al": 2.67, "O": -1.59, "P": 3.52, "Si": 3.26}}, "run_times": ["r²SCAN+rVV10 relaxation, perturbation theory with a field and Allen–Feldman sums in our DFT code (99 atoms): 440 s on 16 vCPUs (AMD EPYC)."]}